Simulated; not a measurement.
{"formula": "BaRhTeO6", "space_group": "P312", "property": "phonon spectrum", "method": {"name": "harmonic phonons by finite displacements in r²SCAN", "program": "The DFT code for the forces and phonopy 4.13 for the dynamical matrices, with our own scripts for the force constants, their interpolation and the sums", "known_error": "In our tests of r²SCAN on magnetic insulators, mostly with a U, the highest optical frequency at Γ, without any longitudinal shift, was typically 1% from the measured one and at worst 35% (17 crystals), and the entropy, which lacks the spins' part, up to 22% too low (4). Those tests had phonopy's usual interpolation, and not this one, which hasn't been tested against measurement. It's least sure for the softest sound waves, which it can make too stiff or too soft, and so for the displacements, above all in layers, chains or molecules."}, "notes": ["The force constants are from frozen waves at 6 distinct wavevectors, on a superlattice that is at least 10 Å across.", "In its magnetic state the force constants repeat in a cell 2 times the primitive one, in which modes are counted.", "The LO–TO splitting is from Born charges and ε∞ found by perturbation theory with PBEsol+U, on the crystal as relaxed in PBEsol+U, with a U of 3.5 eV on Rh, so the longitudinal modes and the highest frequency are less sure than the rest.", "The modes are counted in a larger cell than the crystal's primitive one, and each wave holds several of the crystal's own. So Γ, the zone's boundary and a wave that doubles the cell are here the larger cell's, and no frequency counts as the crystal's value at one of those.", "The sums over the modes are given whether or not the crystal survives to each temperature, and leave out anharmonicity, thermal expansion and the spins' part.", "An instability between the calculated wavevectors could be missed, as could a weak one to a uniform strain.", "The Debye temperature is that of a Debye spectrum with the same mean frequency, and can lie far from the usual one, which rests on the sound waves.", "Wavevectors q are in the reciprocal axes of the conventional cell.", "The values leave out spin–orbit coupling.", "The remaining notes are on the crystal's structure and ground state.", "The magnetic orders were compared without spin–orbit coupling, which is strong on Rh, and can change which is lowest.", "r²SCAN can choose the wrong magnetic order, or give one to a crystal that really has none."], "caution": "The crystal's structure or ground state is in some doubt; see the notes after the results.", "values": {"has_imaginary_modes": false, "highest_frequency_cm-1": 698, "dispersion_in_the_larger_cell_cm-1": {"(ζ, 0, 0)": {"ζ = 0": [0, 0, 0, 47, 72, 77, 92, 100, 105, 115, 117, 130, 179, 194, 197, 212, 215, 223, 231, 242, 250, 253, 282, 286, 302, 315, 320, 322, 341, 350, 440, 452, 469, 492, 499, 513, 532, 552, 554, 558, 568, 584, 589, 590, 616, 619, 626, 639, 653, 666, 668, 675, 682, 688], "ζ = 1/4*": [33, 58, 63, 74, 84, 86, 94, 99, 105, 113, 125, 136, 170, 174, 196, 202, 210, 221, 228, 237, 249, 267, 272, 287, 295, 302, 324, 330, 339, 348, 448, 458, 475, 486, 502, 513, 527, 538, 558, 562, 570, 582, 591, 593, 611, 620, 631, 633, 655, 663, 667, 674, 681, 688], "ζ = 1/2": [47, 57, 63, 69, 80, 86, 101, 104, 113, 119, 125, 127, 176, 179, 202, 207, 217, 220, 235, 237, 246, 247, 262, 264, 284, 285, 330, 331, 349, 350, 463, 464, 475, 478, 506, 510, 527, 535, 558, 563, 576, 584, 586, 594, 613, 620, 625, 632, 657, 658, 667, 674, 680, 689]}, "(ζ, ζ, 0)": {"ζ = 0": [0, 0, 0, 47, 72, 77, 91, 101, 104, 115, 117, 130, 178, 194, 200, 211, 214, 223, 231, 242, 249, 254, 282, 286, 305, 315, 320, 321, 341, 350, 445, 454, 466, 492, 495, 521, 533, 548, 554, 561, 567, 581, 589, 590, 610, 618, 627, 639, 653, 665, 670, 675, 679, 688], "ζ = 1/3*": [60, 65, 68, 74, 82, 90, 100, 104, 108, 112, 119, 146, 163, 189, 190, 194, 209, 215, 224, 240, 246, 267, 272, 282, 294, 309, 323, 327, 338, 343, 446, 460, 479, 493, 497, 509, 534, 536, 554, 562, 574, 579, 586, 594, 612, 615, 617, 649, 654, 663, 669, 678, 680, 682], "ζ = 1/2": [47, 57, 63, 69, 80, 86, 101, 104, 113, 119, 125, 127, 176, 179, 202, 207, 217, 220, 235, 237, 246, 247, 262, 264, 284, 285, 330, 331, 349, 350, 463, 464, 475, 478, 506, 510, 527, 535, 558, 563, 576, 584, 586, 594, 613, 620, 625, 632, 657, 658, 667, 674, 680, 689]}, "(0, 0, ζ)": {"ζ = 0": [0, 0, 0, 47, 72, 77, 90, 93, 102, 115, 130, 154, 179, 194, 195, 211, 214, 223, 232, 249, 251, 253, 282, 286, 301, 308, 315, 320, 341, 350, 437, 448, 461, 469, 492, 507, 528, 535, 555, 555, 568, 568, 585, 590, 606, 618, 623, 653, 665, 666, 675, 676, 684, 689], "ζ = 1/4*": [33, 34, 56, 61, 70, 74, 85, 89, 103, 116, 126, 154, 180, 193, 196, 207, 217, 222, 233, 249, 251, 253, 278, 285, 301, 309, 315, 320, 341, 350, 438, 453, 461, 469, 492, 507, 529, 537, 554, 557, 562, 574, 585, 596, 608, 615, 619, 654, 664, 668, 672, 675, 682, 695], "ζ = 1/2": [55, 55, 58, 65, 74, 76, 85, 93, 101, 115, 122, 149, 182, 189, 197, 205, 221, 221, 233, 250, 252, 253, 274, 285, 302, 310, 315, 321, 340, 350, 438, 459, 463, 470, 491, 506, 530, 540, 556, 559, 559, 578, 585, 602, 610, 612, 614, 655, 661, 669, 670, 675, 681, 698]}}, "density_of_states": {"bin_width_cm-1": 40, "percent_of_modes": [1, 8, 10, 4, 5, 8, 7, 5, 7, 0, 0, 6, 5, 6, 9, 6, 10, 3]}, "mean_frequency_cm-1": 364, "mean_frequency_by_element_cm-1": {"Ba": 92, "Rh": 261, "Te": 241, "O": 447}, "debye_temperature_of_the_mean_frequency_K": 698, "widest_gap_cm-1": 86, "branch_groups": [{"branches": 30, "range_cm-1": [0, 351], "kinetic_energy_percent": {"O": 46, "Ba": 20, "Te": 17, "Rh": 17}}, {"branches": 24, "range_cm-1": [437, 698], "kinetic_energy_percent": {"O": 92}}], "zero_point_energy_meV_per_atom": 67.7, "vibrational_free_energy_meV_per_atom": {"50 K": 67, "100 K": 65, "200 K": 55, "298 K": 37, "600 K": -52, "1000 K": -226}, "vibrational_entropy_J_per_K_mol_atoms": {"50 K": 2.1, "100 K": 6.0, "200 K": 13.8, "298 K": 20.6, "600 K": 35.4, "1000 K": 47.5}, "isochoric_heat_capacity_J_per_K_mol_atoms": {"50 K": 3.8, "100 K": 8.1, "200 K": 14.8, "298 K": 18.8, "600 K": 23.0, "1000 K": 24.2}, "isochoric_specific_heat_at_298_K_J_per_g_K": 0.364, "mean_on_site_force_constant_N_per_m": {"Ba": 82, "Rh": 568, "Te": 657, "O": 220}, "rms_displacement_along_one_axis_at_298_K_Å": {"Ba": 0.095, "Rh": 0.07, "Te": 0.07, "O": 0.096}, "rms_displacement_along_one_axis_at_0_K_Å": {"Ba": 0.039, "Rh": 0.032, "Te": 0.031, "O": 0.057}, "rms_displacement_by_axis_at_298_K_Å": {"Ba": {"c": 0.079, "perpendicular to c": 0.102}, "Rh": {"c": 0.08, "perpendicular to c": 0.065}, "Te": {"c": 0.079, "perpendicular to c": 0.065}, "O": {"c": 0.1, "perpendicular to c": 0.093}}}, "structure": {"cell": {"a": 5.238, "c": 5.807}, "sites": [["Ba", "1a", 0, 0, 0], ["Rh", "1d", "1/3", "2/3", 0.5], ["Te", "1f", "2/3", "1/3", 0.5], ["O", "6l", 0.3844, 0.0073, 0.6891]], "relaxed_in": "r²SCAN", "starting_structure": "a calculated one from the Alexandria database"}, "ground_state": {"method": "r²SCAN", "program": "dft", "energy_above_hull_meV_per_atom": 7, "magnetic_order": "antiferromagnetic", "kind_of_order_is_decided_in_this_method": false}, "notes_on_the_results": {"notes": ["For the interpolation, each force constant, apart from the dipoles' part, which is summed by Ewald's method, is shared among its pair's periodic images, with weights that fall as the seventh power of their distance, and the shares are then adjusted to meet Born and Huang's conditions of rotational invariance and zero stress. That leaves the modes at the superlattice's own wavevectors as they were calculated.", "At Γ the optical modes are at 47, 72, 77, 90, 93, 102, 115, 117, 130, 178, 194, 195, 211, 214, 223, 231, 242, 249, 253, 282, 286, 301, 307, 315, 320, 341, 350, 437, 447, 460, 469, 492, 507, 526, 534, 554, 555, 565, 568, 585, 589, 606, 618, 623, 638, 653, 665, 666, 675, 676 and 684 cm⁻¹. That is without the field of a longitudinal wave, with which the highest is 689 cm⁻¹.", "On the zone's boundary, where a wave doubles the cell, the lowest mode at each point is 47 cm⁻¹ at q = (1/2, 0, 0), 49 cm⁻¹ at q = (1/4, 0, 1/4), 55 cm⁻¹ at q = (0, 0, 1/2), 57 cm⁻¹ at q = (1/4, 1/4, 1/4) and 73 cm⁻¹ at q = (1/2, −1/4, 1/4). The softest has 46% of its kinetic energy on Ba, 20% on O, 19% on Te and 15% on Rh, and moves the atoms mostly perpendicular to c.", "The forces are those of its calculated antiferromagnetic order at 0 K.", "The dispersion's lines are in the reciprocal axes of the conventional cell, and run from Γ up to the wave that doubles the cell in which modes are counted, so each point also has the modes that are folded onto it. A point with * is interpolated, which is least sure for the lowest branches, and can make a real mode imaginary, or an imaginary one real. At ζ = 0 the longitudinal modes have their shift for that direction. The moments make some equivalent directions unlike. Each line is only one of those, and its indices don't say which.", "The remaining notes are on the crystal's structure and ground state.", "The magnetic order is undecided, since the lowest states are too close to rank with confidence.", "The gap depends on the order: in r²SCAN and on the same k-points, another state, with a net moment of 1.0 μB per formula unit, has a gap that is 0.19 eV narrower.", "In its magnetic order, a distortion strains the crystal by up to 0.8% and shifts atoms by up to 0.07 Å, which is averaged out in the structure that is given.", "Without a U, the gap in r²SCAN of a compound with moments on an open d shell can be several times too narrow."]}, "run_times": {"this_property": ["r²SCAN single point, 247 runs (spin-polarised): from 46 s (36 atoms, 128 k-points) to 3.2 min (72 atoms, 64 k-points) on 16 vCPUs (AMD EPYC), summing to 9.0 h.", "PBEsol+U single point, 2 runs (36 atoms, 18 k-points, spin-polarised): 36 to 47 s each on 4 vCPUs (AMD EPYC).", "PBEsol+U single point, 2 runs (36 atoms, spin-polarised): 60 s (75 k-points) and 64 s (96 k-points) on 16 vCPUs (AMD EPYC).", "PBEsol+U search for the lowest filling of the orbitals (36 atoms, 9 k-points, spin-polarised, light settings): 3.5 min on 4 vCPUs (AMD EPYC).", "PBEsol+U relaxation (36 atoms, 45 k-points, spin-polarised, 8 steps): 58 s on 16 vCPUs (AMD EPYC).", "PBEsol+U single point with band energies, 2 runs (36 atoms, 75 k-points, spin-polarised): 77 s (bands at 35 k-points) and 2.2 min (bands at 108 k-points) on 16 vCPUs (AMD EPYC).", "PBEsol+U DFPT permittivity and Born charges with their ground state (36 atoms, 48 k-points, further k-points of its own for the field's response, spin-polarised): 2.7 min on 16 vCPUs (AMD EPYC).", "phonopy, phonon spectrum and thermal properties from given force constants (18 atoms): 14 s on 4 vCPUs (Intel Xeon).", "phonopy, phonon spectrum and thermal properties from given force constants (18 atoms): 54 s on 1 vCPU (Intel Xeon).", "phonopy, phonon density of states from given force constants (18 atoms): 18 s on 1 vCPU (Intel Xeon).", "phonopy, phonon dispersion from given force constants (18 atoms): 1 s on 1 vCPU (Intel Xeon).", "Together these used 146 vCPU-hours."]}}